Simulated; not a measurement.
{"formula": "NaNpTiO6", "space_group": "P-31c", "property": "relaxed structure and formation energy", "method": {"name": "r²SCAN", "program": "dft", "known_error": "On compounds of Pa to Cm in our tests, with or without rVV10, it missed over 50 measured formation enthalpies by 0.07 to 0.08 eV per atom and 147 volumes by 2.2% on average."}, "notes": ["A learned potential took the relaxation's first steps, and DFT finished it. No distortion of lower symmetry was looked for, except any that an order of spins or orbitals brings, so the crystal may be unstable against one.", "The values with spin–orbit coupling rest on a further run, with no atom moved. All the others leave it out. With Pa to Cm we haven't tested the coupling's effect on the formation energy against measurement, and it can differ much between functionals and between programs.", "The hull is built from a list of measured and predicted phases of these elements, in the same method. Most of those were relaxed by a learned potential and then loosely by DFT, which in a few left the potential's cell as it was.", "In our tests the cohesive energies of 22 transition metals missed by 0.4 eV per atom on average, and a compound carries its elements' errors in proportion.", "In our tests the cohesive energies of Th to Cm missed by up to 1 eV per atom.", "The formation energy is relative to bcc Na, α-Np, ω-Ti (lower in r²SCAN than its usual form) and O₂ molecules.", "Our list of phases has no other structure of this formula, so none was compared.", "Neptunium has no stable isotope, so this crystal is radioactive.", "Where empty 5f levels set the gap, that in r²SCAN can be far narrower than a hybrid functional's, and we haven't tested it against measurement.", "With spin–orbit coupling a gap in r²SCAN is usually too narrow, so it needn't be nearer the real one than the gap without."], "structure": {"cell": {"a": 5.359, "c": 9.863}, "sites": [["Na", "2b", 0, 0, 0], ["Np", "2c", "1/3", "2/3", 0.25], ["Ti", "2d", "2/3", "1/3", 0.25], ["O", "12i", 0.0062, 0.3768, 0.6443]], "relaxed_in": "r²SCAN", "before_relaxation": {"source": "a calculated one from the Alexandria database", "space_group": "P-31c", "cell": {"a": 5.401, "c": 10.214}, "sites": [["Na", "2b", 0, 0, 0], ["Np", "2c", "1/3", "2/3", 0.25], ["Ti", "2d", "2/3", "1/3", 0.25], ["O", "12i", 0.0057, 0.3779, 0.6465]]}}, "values": {"formation_energy_eV_per_atom": -2.747, "energy_above_hull_meV_per_atom": 99, "cohesive_energy_eV_per_atom": 5.77, "band_gap_eV": 1.43, "gap_is_direct": true, "least_direct_gap_eV": 1.43, "density_g_per_cm3": 5.47, "volume_Å3_per_atom": 13.63, "magnetic_order": "none", "formation_energy_with_spin_orbit_eV_per_atom": -2.792, "band_gap_with_spin_orbit_eV": 1.15, "least_direct_gap_with_spin_orbit_eV": 1.21, "dimensions_of_bonding": 3, "is_polar": false, "nearest_neighbours_Å": {"Ti–O": 1.96, "Np–O": 2.01, "Na–O": 2.46}, "neighbours": {"Na": "6 O at 2.46 Å [NaO₆ octahedron]", "Np": "6 O at 2.01 Å [NpO₆ octahedron, angles 77 to 95°]", "Ti": "6 O at 1.96 Å [TiO₆ octahedron, angles 79 to 94°]", "O": "1 Ti at 1.96 Å, 1 Np at 2.01 Å and 1 Na at 2.46 Å"}, "shortest_distances_of_other_pairs_Å": {"Np–Ti": 3.09, "Na–Np": 3.96, "Na–Ti": 3.96}, "lowest_mixture_of_other_formulas": [{"formula": "Na2Np2O7", "space_group": "C2/m", "share_of_atoms": 0.611, "formation_energy_eV_per_atom": -2.841, "structure_is_by_analogy": true}, {"formula": "TiO2", "space_group": "I4_1/amd", "share_of_atoms": 0.333, "formation_energy_eV_per_atom": -3.326, "structure_is_from": "the Materials Project"}, {"formula": "O2", "space_group": "C2/m", "share_of_atoms": 0.056, "formation_energy_eV_per_atom": -0.028, "structure_is_from": "the Materials Project"}], "energy_above_that_mixture_meV_per_atom": 99}, "notes_on_the_results": {"notes": ["Through its 6 O, Na shares corners with 6 Np and 6 Ti. Through its 6 O, Np shares edges with 3 Ti, and corners with 6 Na. Through its 6 O, Ti shares edges with 3 Np, and corners with 6 Na.", "The TiO₂ in the mixture lies 14 meV per atom below its usual form, which is in space group P4_2/mnm (COD 9001681).", "No moments survive from a start with parallel spins.", "The band gap is direct, at Γ. The valence bands are as high at a point near k = (0.41, 0.17, 0.09), to within 0.01 eV. Here k is in the reciprocal axes of the conventional cell."]}, "run_times": {"relaxation_and_ground_state": ["The learned potential PET-OMat, first guess at the structure, which DFT may not use (18 atoms): 8 s on 4 vCPUs (Intel Xeon).", "r²SCAN single point, 3 runs (18 atoms): from 9 s (32 k-points) to 34 s (48 k-points, spin-polarised) on 4 vCPUs, summing to 53 s.", "r²SCAN single point (18 atoms, 48 k-points, spin-polarised): 22 s on 16 vCPUs (AMD EPYC).", "r²SCAN relaxation (18 atoms, 48 k-points, 5 steps): 72 s on 4 vCPUs (Intel Xeon).", "r²SCAN single point with band energies (18 atoms, 48 k-points, bands at 52 k-points): 4 s on 16 vCPUs (AMD EPYC).", "r²SCAN single point with band energies (18 atoms, 48 k-points, bands at 23 k-points): 10 s on 4 vCPUs (AMD EPYC).", "r²SCAN+SOC single point with band energies, 2 runs (18 atoms, 32 k-points): 33 s (bands at 9 k-points) and 2.0 min (with a search for the band edges over many further k-points) on 16 vCPUs.", "Together these used 57 vCPU-minutes."]}}